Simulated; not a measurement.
{"formula": "BaAu4In4", "space_group": "P4_2/nmc", "property": "electric field gradients and quadrupole couplings", "method": {"name": "r²SCAN", "program": "dft", "known_error": "These runs use's own PAW data, which differ from the ground state's."}, "notes": ["The gradients are for atoms at rest. Vzz is the tensor's principal value of largest size. A coupling is the size of eQVzz/h, for the isotope's tabulated quadrupole moment Q (Stone, IAEA, INDC(NDS)-0833, 2021).", "Spin–orbit coupling is left out, which can move the gradients at and beside Au and In. In our tests it moved some heavy elements' by next to nothing, and Bi's in Bi₂Se₃ by over half."], "caution": "Some of these results are doubtful; see the notes after them.", "values": {"sites": {"Ba": {"Vzz_1e21_V_per_m2": -5.0, "asymmetry": 0.0, "isotope": "137Ba", "quadrupole_coupling_size_MHz": 28.5, "highest_NQR_line_MHz": 14.3}, "Au": {"Vzz_1e21_V_per_m2": -11.9, "asymmetry": 0.25, "Vzz_axis": "at 43° to its shortest bond (to In)", "isotope": "197Au", "quadrupole_coupling_size_MHz": 157, "highest_NQR_line_MHz": 79.3}, "In": {"Vzz_1e21_V_per_m2": 3.72, "asymmetry": 0.15, "isotope": "115In", "quadrupole_coupling_size_MHz": 69.4, "highest_NQR_line_MHz": 11.5}}}, "structure": {"origin_choice": 2, "cell": {"a": 6.905, "c": 9.294}, "sites": [["Ba", "2a", 0.75, 0.25, 0.75], ["Au", "8g", 0.25, 0.0484, 0.5796], ["In", "8g", 0.25, 0.0111, 0.877]], "relaxed_in": "r²SCAN", "starting_structure": "a calculated one from the Alexandria database"}, "ground_state": {"method": "r²SCAN", "program": "dft", "energy_above_hull_meV_per_atom": 17, "magnetic_order": "none"}, "notes_on_the_results": {"notes": ["By Löwdin's projections in the DFT code, Au's d orbitals hold 9.65 electrons, and dxy + dx²−y² − (dxz + dyz)/2 − dz² is +0.05, with z along the axis of Vzz. These counts move charge from anions to cations, so they compare only between sites with like neighbours, and to about 0.03 electron. A positive imbalance makes Vzz more positive, but uneven p orbitals, which aren't counted, often outweigh it.", "The gradient at Au is less sure than the known error says. Those of linear gold(I) were 11 to 38% too small, and those of square-planar gold(III) up to 1.9 mm/s off, most of all where the measured one is near zero.", "At Ba and In, a coarser mesh of k-points may change the gradient by up to a quarter, or by 0.04 × 10²¹ V/m² where it is small."]}, "run_times": {"this_property": ["r²SCAN single point with electric field gradients (18 atoms, 567 k-points): 1.7 min on 4 vCPUs (Intel Xeon).", "r²SCAN single point with electric field gradients on a coarser k-mesh as a check (18 atoms, 200 k-points): 77 s on 4 vCPUs (Intel Xeon).", "r²SCAN single point (18 atoms, 200 k-points): 32 s on 16 vCPUs (Intel Xeon).", "Together these used 20 vCPU-minutes."]}}